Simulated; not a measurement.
{"formula": "La2YMg6", "space_group": "P6/mmm", "property": "surface energy and work function", "of": {"face": "(1 1 -2 0)", "termination": "Mg (out of 3 Mg), with 2 Mg (out of 3 Mg) at 1.52 Å and La2Y at 3.03 Å beneath it as cut"}, "method": {"name": "r²SCAN on a slab", "program": "dft", "known_error": "In our r²SCAN tests, work functions were 0.2 eV too low on average and up to 0.7 (37 faces of 16 crystals), and five elements' mean surface energies within 21% of measurement; compounds' are untested."}, "notes": ["The surface stress is rough: in our test on one face of a metal, it went from 0.8 to 1.9 N/m with the mesh and the thickness.", "The cut isn't flat, but goes round some atoms.", "The cut breaks 29.6 La–Mg (3.54 Å) and 7.4 Mg–Mg (3.19 Å) bonds per nm², for the two new faces together.", "The slab is bare and stoichiometric. A learned potential (PET-OMat) chose its cut and starting positions, from which r²SCAN relaxed it. A reconstruction may have been missed, and no other thickness was tried."], "values": {"surface_energy_J_per_m2": 0.93, "work_function_eV": 3.35, "tensile_surface_stress_averaged_over_directions_N_per_m": 0.6, "outer_atoms_move_out_from_slab_middle_A": {"Mg": -0.26}}, "structure": {"cell": {"a": 9.245, "c": 3.375}, "sites": [["La", "2c", "1/3", "2/3", 0], ["Y", "1a", 0, 0, 0], ["Mg", "6k", 0.3276, 0, 0.5]], "relaxed_in": "r²SCAN", "starting_structure": "a calculated one from the Alexandria database", "slab": {"atoms": 27, "thickness_A": 13.9, "surface_cell": {"a": 3.38, "b": 16.01, "gamma": 90.0}}}, "ground_state": {"method": "r²SCAN", "program": "dft", "energy_above_hull_meV_per_atom": 41, "magnetic_order": "none"}, "notes_on_the_results": {"notes": ["Another cut of this face gives 0.93 J/m²."]}, "run_times": {"this_property": ["The learned potential PET-OMat, first guess at the structure, which DFT may not use (9 atoms): 8 s on 4 vCPUs (AMD EPYC).", "The learned potential PET-OMat, screening and relaxations of candidate slabs, 4 runs (at most 112 atoms): from 32 s (1 face) to 3.4 min (10 faces) on 16 vCPUs, summing to 6.1 min.", "r²SCAN relaxation in a fixed cell, 5 runs (cell with vacuum): from 19 s (18 atoms, 44 k-points, 3 steps) to 4.6 min (72 atoms, 12 k-points, 6 steps) on 16 vCPUs, summing to 6.6 min.", "r²SCAN single point, 6 runs: from 32 s (27 atoms, 68 k-points, cell with vacuum) to 3.4 min (72 atoms, 24 k-points, cell with vacuum) on 16 vCPUs, summing to 9.4 min.", "r²SCAN single point, 3 runs (9 atoms): from 30 s (720 k-points) to 96 s (1,020 k-points) on 4 vCPUs (Intel Xeon), summing to 3.4 min.", "Together these used 6.2 vCPU-hours.", "These runs were for 5 cuts of its faces together."]}}